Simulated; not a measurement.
{"formula": "Li2BaSrAsP", "space_group": "P3m1", "property": "orbital make-up of the electronic states", "method": {"name": "r²SCAN, with Löwdin's projections of the states", "program": "our DFT code", "known_error": "In our tests on 61 crystals, our DFT code and VASP agreed within 0.05 eV on a centre and 1 point on a share nine times in ten, but another choice of orbitals often changes a share by 10 to 60% of itself, and typically moves a centre by 0.1 eV, or by 0.3 for an early metal's d and 0.7 for a metal's p."}, "notes": ["Our DFT code projects the states on free atoms' orbitals, made orthogonal by Löwdin's method, and our own script averages over energy, so counts and shares are approximate.", "A shell's centre is the mean energy of the middle 80% of its filled states, over all its element's atoms, and its marks are the means around their 10% and 90% points. Its count includes its share of the bonds, so a formally empty shell has one too.", "Energies are from the valence-band top, and states are counted down to −17 eV. A shell may have gaps between its marks, so its centre is a mean and needn't be a level. Weight in a distant band can pull a mark far out, and the centre too.", "The shares of the highest filled and the lowest empty state are means over any states that are degenerate with them. Those within 0.3 eV can differ, since a flatter band nearby can outweigh that state.", "The rest of the states lies in shells that aren't named, such as most elements' outer s, or in no orbital, as between the atoms. Most metals' empty p shells aren't projected on, so their neighbours' counts and shares take in part of that weight.", "The empty d shells of Ba and Sr are projected on for the shares, and not for the counts.", "The d shells of Ba and Sr are wide enough to take in part of the neighbours' states, so their weight in the filled states can be too high.", "These states are calculated without spin–orbit coupling, which would split Ba 5p.", "The remaining notes are on the crystal's structure and ground state.", "The gap in r²SCAN is typically 20 to 30% too narrow, by our tests."], "structure": {"cell": {"a": 4.507, "c": 8.418}, "sites": [["Li", "1a", 0, 0, 0], ["Li", "1b", "1/3", "2/3", 0.4518], ["Ba", "1c", "2/3", "1/3", 0.7298], ["Sr", "1c", "2/3", "1/3", 0.2225], ["As", "1a", 0, 0, 0.4618], ["P", "1b", "1/3", "2/3", 0.9909]], "relaxed_in": "r²SCAN", "starting_structure": "a calculated one from the Open Quantum Materials Database"}, "values": {"filled_shells": {"Ba 5p": {"electrons_per_atom": 6.0, "centre_eV": -13.13, "lower_mark_eV": -13.3, "upper_mark_eV": -12.7}, "As 4s": {"electrons_per_atom": 1.7, "centre_eV": -9.27, "lower_mark_eV": -9.4, "upper_mark_eV": -9.1}, "As 4p": {"electrons_per_atom": 5.0, "centre_eV": -1.2, "lower_mark_eV": -2.2, "upper_mark_eV": -0.6}, "P 3p": {"electrons_per_atom": 4.9, "centre_eV": -1.28, "lower_mark_eV": -2.2, "upper_mark_eV": -0.7}}, "shares_within_0.3_eV_of_the_valence_band_top_percent": {"As 4p": 52, "P 3p": 36, "Ba 5d": 5, "Sr 4d": 4, "the rest": 4}, "shares_within_0.3_eV_of_the_conduction_band_bottom_percent": {"Ba 5d": 76, "Sr 4d": 9, "P 3p": 3, "As 4p": 2, "the rest": 10}, "shares_of_the_highest_filled_state_percent": {"P 3p": 48, "As 4p": 47, "the rest": 4}, "shares_of_the_lowest_empty_state_percent": {"Ba 5d": 72, "Sr 4d": 14, "P 3p": 2, "As 4p": 1, "the rest": 11}}, "ground_state": {"method": "r²SCAN", "program": "our DFT code", "energy_above_hull_meV_per_atom": 9, "magnetic_order": "none"}, "notes_on_the_results": {"notes": ["The highest energy at which Ba 5p holds most of the states is −12.91 eV, and the next band begins 3.30 eV above that."]}, "run_times": {"this_property": ["Our DFT code, r²SCAN single point with density of states, 2 runs (6 atoms, 147 k-points, 1,372-point k-mesh for the density of states): 41 to 54 s each on 4 vCPUs (Intel Xeon).", "Of these, the runs added for the analysis of the shells (methods run: r²SCAN) used 3.6 vCPU-minutes.", "Of these, the runs added for the analysis of the band edges (methods run: r²SCAN) used 2.7 vCPU-minutes.", "A calculation may also rest on runs that weren't added for it."]}}